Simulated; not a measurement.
{"conductor": "Al3Hf (D022)", "space_group": "I4/mmm (139)", "shape": "a free-standing (101) film with both faces ending in Al that, as cut, lies 0.90 Å above the next layer, of Al", "atoms_in_the_bare_cut's_repeat": "Al4Hf", "nominal_thickness_nm_at_r²SCAN's_lattice": 0.45, "series": ["The (101) films of Al3Hf (D022) with both faces ending in Al that, as cut, lies 0.90 Å above the next layer, of Al"], "about": "The ballistic conductance counts the channels that are open along the current, with the atoms at rest. It's the most that this perfect periodic structure could pass, with ideal contacts, and isn't a resistivity: a real line conducts far less once it's longer than a mean free path, and roughness can scatter its surface's states most.", "method": "Plane-wave PAW DFT in VASP, in r²SCAN, PBEsol, RPBE and PBEsol+SOC, at 450 eV, with the datasets Al and Hf_pv, about 15 Å of vacuum and no dipole correction. The structure is r²SCAN's, and in PBEsol and RPBE it's scaled evenly to that method's own bulk volume, without being relaxed again. PBEsol+SOC adds spin–orbit coupling to PBEsol's converged potential, without further self-consistency. The self-consistent run, which gives the work function, has a Gaussian smearing of 0.06 eV, and k-points that span 60 Å or more. In its fixed potential we took the bands and their slopes at 351 k-points in r²SCAN, on a mesh that is 2 times as fine near the Fermi level. Our own script then continued each level linearly across its cell of that mesh, found the chemical potential at 300 K, and averaged the number of open channels over the electrons' energies. The bulk's values are calculated likewise, along the same direction. The nominal thickness is that of a layer that holds the conductor's atoms at the bulk's mean volume for an atom. The excess energy is at 0 K, over as much of the bulk crystal as its atoms make, with the rest as Al metal. That is a lower bound, as the conductor may form a richer compound before it can stand beside that element. 1 fΩ m² is 10⁻¹⁵ Ω m², and one quantum is 77.5 µS.", "structure_found_by": "It's a flat cut through the crystal. It keeps r²SCAN's bulk lattice along its plane, in the shortest repeat. PBEsol relaxed all its atoms, both as cut and from a shaken start with no symmetry. The shaken one ended no lower, to within 4 meV, so r²SCAN then relaxed the other. Longer repeats and other packings weren't searched, so it needn't be the lowest form, and a real film might reconstruct or break up. r²SCAN's relaxation has 0.1 eV of smearing, and k-points that span 40 Å or more. With those it also tried a start with parallel moments. No moment of 0.1 μB stayed that lowers the cell by 3 meV, so the final runs start with no spin.", "tests": "Our sums gave free electrons' exact conductance within 1% in one, two and three dimensions, but they can miscount at a node or a small gap, usually upwards, unless the mesh there is very fine. Several metals' bulk conductances are within about 1% of those that a second code, our DFT code, gave by another method, and CoSi's and CuAl2's within 3%. A finer mesh moved most tested bulks' by at most about 1%. In seven films, of Cu, Ru, Mo, NiAl, MoP, CoSi and NbAs, a cutoff of 600 eV, 5 Å more vacuum, denser k-points or a finer mesh for the bands moved r²SCAN's conductance by at most 1.1%, its excess energy by 0.4% and its work function by 0.03 eV (0.7%). ", "lab_check": "The conductance hasn't been checked against measurements. The work functions missed our check, on 24 clean faces of ten elements, in films of 1.5 nm or more, against Derry, Kern and Worth's recommended values (as arXiv:1902.07811 quotes them). On average r²SCAN's were 0.28 eV (5.9%) off, PBEsol's 0.20 eV (4.2%) and RPBE's 0.41 eV (8.7%), mostly too low, where our mark was 5%. Their changes between faces were 38 to 43% off, against a mark of 35%, though about 89% had the right sign.", "results": {"r²SCAN": {"ballistic_conductance_along": {"[010]": {"in_quanta_of_2e2_over_h_per_nm_of_width": 4.56, "per_area_of_the_cross_section_per_fOhm_m2": 0.79, "the_bulk's_per_fOhm_m2": 0.521, "over_the_bulk's": 1.51, "quanta_with_the_chemical_potential_shifted_by_eV": {"-0.2": 2.81, "-0.1": 3.37, "+0.1": 5.31, "+0.2": 5.25}, "conductivity_over_the_bulk's_if_all_states_had_one_lifetime": 1.29}, "[1-1-1]": {"in_quanta_of_2e2_over_h_per_nm_of_width": 4.03, "per_area_of_the_cross_section_per_fOhm_m2": 0.698, "the_bulk's_per_fOhm_m2": 0.485, "over_the_bulk's": 1.44, "quanta_with_the_chemical_potential_shifted_by_eV": {"-0.2": 2.53, "-0.1": 2.9, "+0.1": 5.02, "+0.2": 5.25}, "conductivity_over_the_bulk's_if_all_states_had_one_lifetime": 1.17}}, "density_of_states_at_the_chemical_potential_per_eV_and_atom_of_the_conductor": 0.497, "the_bulk's_density_of_states": 0.289, "work_function_eV": 4.03, "excess_energy_eV_per_atom": 0.778, "excess_energy_per_nominal_surface_J_m2": 1.64}, "PBEsol": {"lengths_scaled_by": 0.999, "ballistic_conductance_along": {"[010]": {"in_quanta_of_2e2_over_h_per_nm_of_width": 4.71, "per_area_of_the_cross_section_per_fOhm_m2": 0.816, "the_bulk's_per_fOhm_m2": 0.521, "over_the_bulk's": 1.57, "quanta_with_the_chemical_potential_shifted_by_eV": {"-0.2": 3.24, "-0.1": 3.57, "+0.1": 5.51, "+0.2": 5.56}, "conductivity_over_the_bulk's_if_all_states_had_one_lifetime": 1.42}, "[1-1-1]": {"in_quanta_of_2e2_over_h_per_nm_of_width": 4.32, "per_area_of_the_cross_section_per_fOhm_m2": 0.749, "the_bulk's_per_fOhm_m2": 0.485, "over_the_bulk's": 1.54, "quanta_with_the_chemical_potential_shifted_by_eV": {"-0.2": 2.95, "-0.1": 3.09, "+0.1": 5.29, "+0.2": 5.67}, "conductivity_over_the_bulk's_if_all_states_had_one_lifetime": 1.31}}, "density_of_states_at_the_chemical_potential_per_eV_and_atom_of_the_conductor": 0.548, "the_bulk's_density_of_states": 0.31, "work_function_eV": 4.02, "excess_energy_eV_per_atom": 0.801, "excess_energy_per_nominal_surface_J_m2": 1.7}, "RPBE": {"lengths_scaled_by": 1.0134, "ballistic_conductance_along": {"[010]": {"in_quanta_of_2e2_over_h_per_nm_of_width": 4.48, "per_area_of_the_cross_section_per_fOhm_m2": 0.765, "the_bulk's_per_fOhm_m2": 0.51, "over_the_bulk's": 1.5, "quanta_with_the_chemical_potential_shifted_by_eV": {"-0.2": 3.13, "-0.1": 3.24, "+0.1": 5.36, "+0.2": 5.58}, "conductivity_over_the_bulk's_if_all_states_had_one_lifetime": 1.26}, "[1-1-1]": {"in_quanta_of_2e2_over_h_per_nm_of_width": 4.24, "per_area_of_the_cross_section_per_fOhm_m2": 0.723, "the_bulk's_per_fOhm_m2": 0.474, "over_the_bulk's": 1.53, "quanta_with_the_chemical_potential_shifted_by_eV": {"-0.2": 2.95, "-0.1": 2.99, "+0.1": 5.3, "+0.2": 5.69}, "conductivity_over_the_bulk's_if_all_states_had_one_lifetime": 1.25}}, "density_of_states_at_the_chemical_potential_per_eV_and_atom_of_the_conductor": 0.581, "the_bulk's_density_of_states": 0.316, "work_function_eV": 3.93, "excess_energy_eV_per_atom": 0.687, "excess_energy_per_nominal_surface_J_m2": 1.41}, "PBEsol+SOC": {"lengths_scaled_by": 0.999, "ballistic_conductance_along": {"[010]": {"in_quanta_of_2e2_over_h_per_nm_of_width": 4.66, "per_area_of_the_cross_section_per_fOhm_m2": 0.806, "the_bulk's_per_fOhm_m2": 0.514, "over_the_bulk's": 1.57, "quanta_with_the_chemical_potential_shifted_by_eV": {"-0.2": 3.19, "-0.1": 3.46, "+0.1": 5.4, "+0.2": 5.29}, "conductivity_over_the_bulk's_if_all_states_had_one_lifetime": 1.42}, "[1-1-1]": {"in_quanta_of_2e2_over_h_per_nm_of_width": 4.24, "per_area_of_the_cross_section_per_fOhm_m2": 0.734, "the_bulk's_per_fOhm_m2": 0.48, "over_the_bulk's": 1.53, "quanta_with_the_chemical_potential_shifted_by_eV": {"-0.2": 2.89, "-0.1": 2.95, "+0.1": 5.21, "+0.2": 5.55}, "conductivity_over_the_bulk's_if_all_states_had_one_lifetime": 1.27}}, "density_of_states_at_the_chemical_potential_per_eV_and_atom_of_the_conductor": 0.553, "the_bulk's_density_of_states": 0.309}}, "agreement_on_the_conductance_per_area": {"[010]": {"range_across_methods_as_percent_of_their_mean": 6, "it_is": "above the bulk's in every method"}, "[1-1-1]": {"range_across_methods_as_percent_of_their_mean": 7, "it_is": "above the bulk's in every method"}}, "inside_the_film": {"about": "In r²SCAN. The shares of the conductance along [010] weigh each state by its projections on the atoms' spheres, which favour d orbitals.", "layers": 5, "spacings_of_the_top_layers_in_the_bulk_and_here_A": [[0.896, 0.674], [0.896, 0.96], [0.896, 0.96]], "percent_of_the_conductance_by_layer_from_the_top": [["Al", 11.0], ["Al", 6.8], ["Hf", 64.4], ["Al", 6.8], ["Al", 11.0]]}, "structure_in_r²SCAN": {"repeat_A": [[3.919, 0.0, 0.0], [1.9595, 4.839, 0.0]], "currents'_directions": {"[010]": [1.0, 0.0, 0.0], "[1-1-1]": [0.375, 0.927, 0.0]}, "atoms_A": [["Al", 3.919, 6.104, 7.666], ["Al", 1.959, 7.719, 8.34], ["Hf", 1.959, 4.839, 9.3], ["Al", 3.919, 6.798, 10.26], ["Al", 0.0, 3.574, 10.934]]}, "run_times": ["r²SCAN relaxation of a bulk crystal, in VASP, 4 runs (1 to 4 atoms): 12 to 136 s each on 16 vCPUs (AMD EPYC).", "r²SCAN bands of a bulk crystal, in VASP (4 atoms): 878 s on 32 vCPUs (AMD EPYC).", "PBEsol relaxation of a bulk crystal, in VASP, 4 runs (1 to 4 atoms): 6 to 42 s each on 16 vCPUs (AMD EPYC, Intel Xeon).", "PBEsol bands of a bulk crystal, in VASP (4 atoms): 510 s on 32 vCPUs (AMD EPYC).", "RPBE relaxation of a bulk crystal, in VASP, 4 runs (1 to 4 atoms): 6 to 39 s each on 16 vCPUs (AMD EPYC, Intel Xeon).", "RPBE bands of a bulk crystal, in VASP (4 atoms): 536 s on 32 vCPUs (AMD EPYC).", "PBEsol bands with spin–orbit coupling of a bulk crystal, in VASP (4 atoms): 1,892 s on 32 vCPUs (AMD EPYC).", "PBEsol relaxation of a film, in VASP, 2 runs (5 atoms): 97 to 185 s each on 16 vCPUs (AMD EPYC, Intel Xeon).", "r²SCAN relaxation of a film, in VASP (5 atoms): 326 s on 16 vCPUs (Intel Xeon).", "r²SCAN single point of a film, in VASP (5 atoms): 346 s on 16 vCPUs (Intel Xeon).", "r²SCAN bands of a film, in VASP (5 atoms): 1,077 s on 16 vCPUs (AMD EPYC).", "r²SCAN single point of a bulk crystal, in VASP, 2 runs (1 to 4 atoms): 20 to 934 s each on 16 vCPUs (AMD EPYC).", "PBEsol bands of a film, in VASP (5 atoms): 418 s on 16 vCPUs (AMD EPYC).", "PBEsol single point of a bulk crystal, in VASP, 2 runs (1 to 4 atoms): 5 to 269 s each on 16 vCPUs (AMD EPYC).", "RPBE bands of a film, in VASP (5 atoms): 369 s on 16 vCPUs (Intel Xeon).", "RPBE single point of a bulk crystal, in VASP, 2 runs (1 to 4 atoms): 37 to 318 s each on 16 vCPUs (AMD EPYC).", "PBEsol bands with spin–orbit coupling of a film, in VASP (5 atoms): 892 s on 16 vCPUs (AMD EPYC)."]}